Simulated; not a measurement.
{"formula": "ZnGa2O4", "space_group": "Imma", "property": "point defect", "of": {"defect": "interstitial Ga"}, "method": {"name": "DD-RSH-CAM supercell at one k-point, with the atoms held where r²SCAN left them after a search in PBEsol, and corrected for its size", "program": "VASP 6.6.1, with our DFT code for the band gap and the permittivities, and pydefect 0.10.1 for the correction"}, "notes": ["Charges from +3 to +1 were calculated, in a supercell of 84 atoms whose images lie 10.2 Å apart. There, at one mean-value k-point, away from Γ, VASP relaxed eight defect structures with PBEsol, and then, with r²SCAN, the best at each charge that the defect held. A relaxation stops, often at its first step in the second functional, once it is predicted to gain under 4 meV more in the first or 8 meV in the second, and that gain is counted. One that runs out of steps may have up to 50 meV left. The size correction (after Kumagai and Oba) uses a static permittivity of 10.8 to 11.9 by axis.", "VASP then ran DD-RSH-CAM on four of the defect's structures and on the perfect cell, with the atoms held. Those are the states that were stable in r²SCAN or might become so, and the hybrid hasn't tested any other charge. The valence-band top is the perfect cell's highest level, moved by r²SCAN's step from its k-point to the true top, and the gap of 4.9 eV is DD-RSH-CAM's by our DFT code. DD-RSH-CAM's share of exact exchange falls from 100% at short range to 25% at long range, which is the inverse of the crystal's electronic permittivity, and is half way between at 0.3 Å.", "Only its likeliest places were calculated, so a lower one may have been missed. Only the nearest neighbours are listed, so longer bonds may be left out.", "In our tests on nine oxides of Zn, Cd or main-group metals, DD-RSH-CAM's gap was always wider than the measured one, by 0.7 eV on average. So this gap may be too wide, and levels may lie nearer one edge or both than is given.", "The remaining notes are on the crystal's structure and ground state.", "The gap of an oxide of Zn, Cd, In or tetravalent Sn in r²SCAN is often half the real one."], "caution": "Some of these results are doubtful; see the notes after them.", "structure": {"cell": {"a": 5.811, "b": 5.934, "c": 8.328}, "sites": [["Zn", "4c", 0.25, 0.25, 0.25], ["Ga", "4a", 0, 0, 0], ["Ga", "4e", 0, 0.25, 0.6347], ["O", "8h", 0, 0.005, 0.2354], ["O", "8i", 0.2352, 0.25, 0.9979]], "relaxed_in": "r²SCAN", "starting_structure": "a guess, made by putting other elements into another crystal's structure, and relaxing or resizing it with learned potentials"}, "values": {"host_band_gap_eV": 4.87, "stable_charges": null, "transition_levels": [{"charges": "+3/+1", "above_valence_band_eV": 3.82, "below_conduction_band_eV": 1.06}, {"charges": "+1/0", "above_valence_band_eV": null, "below_conduction_band_eV": null}]}, "ground_state": {"method": "r²SCAN", "program": "our DFT code", "energy_above_hull_meV_per_atom": 57, "magnetic_order": "none"}, "notes_on_the_results": {"notes": ["The study in r²SCAN has these doubts. No charge more negative than +1 was calculated. The defect may rearrange again to take more carriers, so which of those are stable isn't known. The hybrid ran only on its structures, so a level beside a charge of 0 isn't settled here either.", "As the Fermi level rises through the gap, the defect's charge seems to go from +3 to +1, then 0. (+3/+1) lies 3.82 eV above the valence-band top and 1.06 eV below the conduction-band bottom. It takes more than one electron at once (negative U), and there the charge +2 lies 0.64 eV higher. (+1/0) is shallow: no supercell had that charge, and a hydrogen-like model with a calculated band mass of 0.26 free-electron masses binds it by roughly 0.027 eV. No negative state was found to be stable in the gap.", "Counting from the valence-band top, the study from r²SCAN's energies, in HSE06's gap of 3.4 eV, has (+3/+1) at 2.71 eV; (+1/0) shallow, about 0.027 eV from the conduction-band bottom by a hydrogen-like model. That puts (+3/+1) 0.65 eV below HSE06's conduction-band bottom. Not all of that study's levels are settled.", "At a charge of +3, it has 4 O at 1.80 to 1.85 Å, and 2 Zn atoms have moved 0.8 to 0.9 Å away from it. At a charge of +1, it has 4 O at 1.92 to 1.95 Å and 1 Ga at 2.25 Å.", "No run was made at a charge of 0, so a deeper state there isn't ruled out. No run was made at a negative charge, since the search stops where PBEsol shows no level of the defect's own for more electrons, so such a state isn't ruled out.", "The remaining notes are on the crystal's structure and ground state.", "The crystal lies 57 meV per atom above another structure of this formula, one from the Materials Project in space group Fd-3m."], "on_the_method": {"known_error": "This sort of defect wasn't checked systematically, but donors' levels deeper than 0.1 eV were 0.4 eV from measured ones on average, and anion vacancies' 0.2 eV."}}, "run_times": {"this_property": ["Our DFT code, r²SCAN DFPT permittivity and Born charges with their ground state (14 atoms, 5×5×5 k-mesh, further k-points of its own for the field's response): 24 s on 16 vCPUs (AMD EPYC).", "Our DFT code, RPA@r²SCAN dielectric matrix at one q-point with its ground state (14 atoms, 4 k-points, 1,289 empty bands, 150 eV screening cutoff): 23 s on 16 vCPUs (AMD EPYC).", "Our DFT code, DD-RSH-CAM single point (14 atoms, 4×4×4 k-mesh): 33 s on 16 vCPUs (AMD EPYC).", "Our DFT code, DD-RSH-CAM's screened stand-in single point with band energies (14 atoms, 4×4×4 k-mesh, bands at 1 k-point): 41 s on 16 vCPUs (AMD EPYC).", "Our DFT code, r²SCAN single point (14 atoms, 4×4×4 k-mesh): 8 s on 4 vCPUs (AMD EPYC).", "Our DFT code, HSE06 single point (14 atoms, 4×4×4 k-mesh): 16 s on 16 vCPUs (AMD EPYC).", "Our DFT code, r²SCAN single point with band energies (14 atoms, 5×5×5 k-mesh, bands at 4 k-points): 12 s on 4 vCPUs (AMD EPYC).", "Our DFT code, r²SCAN DFPT Γ-point phonons, permittivity and Born charges with their ground state (14 atoms, 5×5×5 k-mesh, further k-points of its own for the field's response): 43 s on 16 vCPUs (AMD EPYC).", "pydefect, finite-size charge corrections, 19 runs: 2 to 6 s each on 4 vCPUs, summing to 49 s.", "Its runs, timed or not, include those on the perfect crystal, and the semilocal search for the defect's structures."]}}